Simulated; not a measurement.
{"formula": "ScAlO3", "space_group": "R-3", "property": "band gap", "method": {"name": "HSE06, without phonons or spin–orbit coupling, but for the values that name the coupling", "program": "dft"}, "notes": ["HSE06's band edges were sought on its k-mesh, at points where the ground state's bands lie at or near their edges, and where its own levels pointed to a narrower gap. So a place that symmetry doesn't fix is usually taken from those bands, and is only rough.", "Coordinates of k are in the reciprocal axes of the conventional cell."], "structure": {"cell": {"a": 5.031, "c": 13.729}, "sites": [["Sc", "6c", 0, 0, 0.1382], ["Al", "6c", 0, 0, 0.347], ["O", "18f", 0.0189, 0.3776, 0.9221]], "relaxed_in": "r²SCAN", "starting_structure": "a calculated one from the Open Quantum Materials Database"}, "values": {"band_gap_eV": 6.37, "gap_type": "indirect", "valence_top_at": "near k = (0.46, −0.12, 0.21)", "conduction_bottom_at": "near k = (0.46, −0.42, 0.71)", "least_direct_gap_eV": 6.47, "least_direct_gap_at": "near k = (0.4, −0.39, 0.33)", "band_gap_with_spin_orbit_eV": 6.37}, "ground_state": {"method": "r²SCAN", "program": "dft", "energy_above_hull_meV_per_atom": 70, "band_gap_eV": 5.04, "magnetic_order": "none"}, "notes_on_the_results": {"notes": ["Spin–orbit coupling doesn't change the gap in r²SCAN on this structure, and so is taken not to change HSE06's.", "The remaining notes are on the crystal's structure and ground state.", "Another structure of this formula, a measured one (COD 1544886) in space group Pnma, lies 55 meV per atom below the crystal."], "on_the_method": {"known_error": "In our tests on 19 crystals other than halides to which it gave over 6 eV, HSE06 missed the measured gap, mostly an edge of absorption, by 0.65 eV on average, and was usually too narrow."}}, "run_times": {"this_property": ["HSE06 single point with band energies (10 atoms, 4×4×4 k-mesh, bands at 3 k-points): 12 s on 16 vCPUs (AMD EPYC).", "r²SCAN+SOC single point with band energies (10 atoms, 98 k-points, with a search for the band edges over many further k-points): 8 s on 16 vCPUs (AMD EPYC).", "Together these used 5.3 vCPU-minutes.", "Of these, the runs added for a study of the band edges with spin–orbit coupling (methods run: r²SCAN+SOC) used 2.1 vCPU-minutes.", "A calculation may also rest on runs that weren't added for it."]}}